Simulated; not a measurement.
{"material": "GaN with Sc on 50% of the cation sites, as a (0001) film at +2% biaxial strain", "series": ["GaN with n Sc on cation sites, in a cell of 48 formula units, as a film at +2% strain: the number n changes", "GaN with 24 Sc on cation sites, in a cell of 48 formula units, as a film: the strain changes"], "method": "Plane-wave PAW DFT in our DFT code, with static nuclei, in a neutral periodic cell of 48 formula units, Ga24Sc24N48. Structures were searched with the learned potential PET-MAD, which also proposed the steps, and relaxed on r²SCAN+rVV10's forces at the k-point (¼, ¼, ¼). Values in r²SCAN, PBEsol and LDA are each relaxed again in that functional, on its own lattice, and HSE06's are single points on the r²SCAN+rVV10 structures. Energies, gaps and charges are taken on four k-points that include Γ, after a search for lower electronic states, which also tries spin in the main method, and in the others if the gap is narrow. A gap is between the last filled and the first empty level there, a defect's included. The smooth cutoff is centred at 570 eV, or 510 eV in HSE06. The film is a bulk cell with no surfaces, whose plane is held at this strain from the same composition's stress-free wurtzite phase (positive is tensile). Its height is free. The cations are in one fixed quasi-random arrangement. Coordinations are Hoppe's effective ones, with their weighted bond lengths. The layered structure is the wurtzite's own cell, relaxed with each column's mean buckling held at zero, so it needn't be a minimum. Two cells' levels are lined up by the mean electrostatic potential at their N atoms. There is no vibrational, surface or interface energy.", "known_errors": ["The checks against measurements give mean differences, for r²SCAN+rVV10 unless another method is named. Our marks were set beforehand. A value's is in brackets, and changes between compositions or stresses have to be within 50% of their size, with 80% going the right way.", "The lattice constant a, against AlScN and GaScN films: 0.8% off on 13 values (mark 1%); the changes are 31% off; 9 of 9 go the right way. This met our marks.", "The ratio c/a, against AlScN, AlBN, GaScN and ZnMgO films: 0.9% off on 20 values (mark 1.5%); the changes are 33% off; 12 of 12 go the right way. This met our marks.", "The HSE06 gap, against AlScN, AlBN, AlYN and ZnMgO films: 12% off on 13 values (mark 10%); the changes are 39% off; 7 of 8 go the right way. This missed our marks.", "The dopant's share past which rock salt is lower than wurtzite, against where it first appears in films: 33% off on 4 values (mark 25%). This missed our marks. It's 49% against 35 to 40% in AlScN, 37% against 58% in ZnMgO, and 19% against 30% in AlCrN.", "Other dopants weren't checked, nor the effects of vacancies or strain.", "VASP's r²SCAN+rVV10 differs by 1% on 7 energies (of 339 meV per formula unit on average).", "In undoped crystals, on 33 energies (of 350 meV per formula unit on average), the differences from the RPA are 3% for r²SCAN+rVV10, 5% for r²SCAN, 9% for PBEsol, 6% for LDA and 4% for HSE06.", "A doped cell's stress-free phases are searched twice, the second time harder. So a lower form may remain.", "Another quasi-random arrangement of the dopants changed 36 energies between phases by 5% on average, and 27 meV per formula unit at most."], "energy_over_the_wurtzite_phase_meV_per_formula_unit": {"layered hexagonal (held flat)": {"r²SCAN+rVV10": 90.1, "r²SCAN": 103.5, "PBEsol": 77.3, "LDA": 68.2, "HSE06": 98.1, "methods_agree_on_the_sign": "yes"}}, "lowest_of_these": {"r²SCAN+rVV10": "wurtzite", "r²SCAN": "wurtzite", "PBEsol": "wurtzite", "LDA": "wurtzite", "HSE06": "wurtzite"}, "changes": {"from": "GaN with Sc on 50% of the cation sites, as a (0001) film at 0% biaxial strain", "the layered hexagonal (held flat) phase's energy over the wurtzite phase's, in meV per formula unit": {"r²SCAN+rVV10": -82.8, "r²SCAN": -85.2, "PBEsol": -80.5, "LDA": -78.1, "HSE06": -85.2, "methods_agree_on_the_sign": "yes"}, "the wurtzite phase's gap, in eV": {"r²SCAN+rVV10": -0.4, "r²SCAN": -0.37, "PBEsol": -0.4, "LDA": -0.59, "HSE06": -0.41, "methods_agree_on_the_sign": "yes"}, "the wurtzite phase's last filled and first empty levels, in eV": {"HSE06": [0.34, -0.08]}}, "phases": {"wurtzite": {"search": "PET-MAD relaxed 17 starts, of which 17 kept this phase, and r²SCAN+rVV10 refined 1.", "r²SCAN+rVV10": {"a_A": 3.451, "c_A": 4.908, "c_over_a": 1.422, "mean_u": 0.4186, "least_and_most_buckling_of_a_column_A": [0.26, 0.51], "volume_per_cation_site_A3": 25.3, "by_element": {"Ga": {"coordination": 4.0, "bond_A": 1.976, "bader_charge_e": 1.63}, "Sc": {"coordination": 4.1, "bond_A": 2.11, "bader_charge_e": 1.9}, "N": {"coordination": 3.9, "bond_A": 2.033, "bader_charge_e": -1.76}}, "mean_stress_in_the_plane_GPa": 3.3}, "r²SCAN": {"a_A": 3.451, "c_A": 4.954}, "PBEsol": {"a_A": 3.448, "c_A": 4.891}, "LDA": {"a_A": 3.426, "c_A": 4.803}, "gap_eV": {"r²SCAN+rVV10": 2.67, "r²SCAN": 2.74, "PBEsol": 2.23, "LDA": 2.15, "HSE06": 3.44}}, "layered hexagonal (held flat)": {"r²SCAN+rVV10": {"a_A": 3.451, "c_A": 4.598, "c_over_a": 1.332, "mean_u": 0.5, "least_and_most_buckling_of_a_column_A": [0.0, 0.0], "volume_per_cation_site_A3": 23.7, "by_element": {"Ga": {"coordination": 3.7, "bond_A": 1.965, "bader_charge_e": 1.67}, "Sc": {"coordination": 4.6, "bond_A": 2.11, "bader_charge_e": 1.88}, "N": {"coordination": 4.0, "bond_A": 2.034, "bader_charge_e": -1.77}}, "mean_stress_in_the_plane_GPa": -7.8}, "r²SCAN": {"a_A": 3.451, "c_A": 4.625}, "PBEsol": {"a_A": 3.448, "c_A": 4.583}, "LDA": {"a_A": 3.426, "c_A": 4.523}, "gap_eV": {"r²SCAN+rVV10": 1.72, "r²SCAN": 1.74, "PBEsol": 1.32, "LDA": 1.27, "HSE06": 2.5}, "last_filled_and_first_empty_levels'_shifts_from_the_wurtzite_phase_eV": {"HSE06": [0.57, -0.37]}}}, "r²SCAN+rVV10_structure_of_the_wurtzite_phase": {"cell_A": [[10.352, 0.0, 0.0], [0.0, 11.953, 0.0], [0.0, 0.0, 9.816]], "fractional_positions": {"Ga": "0.9943 0.0028 0.0040; 0.1681 0.2419 0.0057; 0.9991 0.0107 0.5049; 0.1513 0.2561 0.5063; 0.9947 0.1750 0.7610; 0.1599 0.4112 0.7615; 0.9923 0.6637 0.2570; 0.9915 0.4926 0.5115; 0.9967 0.6605 0.7513; 0.3388 0.1758 0.2660; 0.5010 0.4106 0.2651; 0.5132 0.2491 0.5134; 0.5125 0.9201 0.2566; 0.5037 0.9216 0.7524; 0.8339 0.2508 0.0074; 0.6709 0.0065 0.5105; 0.8327 0.2501 0.5081; 0.6741 0.1689 0.7623; 0.8298 0.4137 0.7591; 0.6624 0.4925 0.0071; 0.8319 0.9111 0.2647; 0.6794 0.4997 0.5056; 0.8310 0.7383 0.5095; 0.6755 0.6608 0.7641", "Sc": "0.9976 0.1638 0.2430; 0.1599 0.4121 0.2372; 0.9944 0.4969 0.9860; 0.1607 0.7513 0.9998; 0.1595 0.9216 0.2446; 0.1527 0.7498 0.4909; 0.1643 0.9234 0.7455; 0.3367 0.0085 0.0047; 0.4985 0.2543 0.9874; 0.3401 0.0039 0.4828; 0.3294 0.1702 0.7300; 0.5078 0.4200 0.7321; 0.3369 0.4952 0.9964; 0.5010 0.7518 0.9864; 0.3352 0.6678 0.2519; 0.3256 0.4908 0.4904; 0.5133 0.7519 0.5027; 0.3276 0.6653 0.7377; 0.6772 0.9983 0.9894; 0.6647 0.1637 0.2433; 0.8289 0.4179 0.2472; 0.8405 0.7531 0.9914; 0.6694 0.6653 0.2366; 0.8391 0.9188 0.7276", "N": "0.9827 0.9943 0.2043; 0.1768 0.2379 0.2048; 0.9941 0.1700 0.4546; 0.1467 0.4128 0.4507; 0.0024 0.0202 0.7025; 0.1481 0.2572 0.7038; 0.9979 0.1686 0.9629; 0.1652 0.4029 0.9672; 0.9941 0.5089 0.1959; 0.1564 0.7469 0.2235; 0.9850 0.6532 0.4584; 0.1562 0.9252 0.4611; 0.9969 0.4946 0.7169; 0.1517 0.7493 0.7089; 0.0015 0.6643 0.9479; 0.1611 0.9267 0.9700; 0.3465 0.0090 0.2282; 0.4924 0.2547 0.2056; 0.3341 0.1843 0.4731; 0.5144 0.4121 0.4725; 0.3424 0.9956 0.7014; 0.5145 0.2458 0.7161; 0.3248 0.1725 0.9418; 0.5077 0.4223 0.9427; 0.3401 0.4934 0.2237; 0.5000 0.7606 0.2096; 0.3343 0.6676 0.4734; 0.5196 0.9230 0.4575; 0.3187 0.4912 0.7096; 0.5144 0.7509 0.7212; 0.3295 0.6656 0.9596; 0.5016 0.9218 0.9507; 0.6749 0.9894 0.2040; 0.8318 0.2511 0.2040; 0.6710 0.1668 0.4585; 0.8335 0.4113 0.4605; 0.6637 0.0083 0.7130; 0.8315 0.2522 0.7085; 0.6764 0.1709 0.9647; 0.8205 0.4090 0.9592; 0.6514 0.4919 0.2052; 0.8425 0.7546 0.2053; 0.6767 0.6585 0.4512; 0.8353 0.9151 0.4715; 0.6831 0.5058 0.7037; 0.8341 0.7387 0.7109; 0.6721 0.6546 0.9681; 0.8479 0.9208 0.9375"}}, "run_times": ["one phase's search with PET-MAD, and its r²SCAN+rVV10 relaxations in our DFT code (96 atoms): 161 s on 4 vCPUs (AMD EPYC).", "one phase's search with PET-MAD, and its r²SCAN+rVV10 relaxations in our DFT code (96 atoms): 159 s on 8 vCPUs (AMD EPYC).", "one phase's r²SCAN+rVV10 relaxations in our DFT code as a clamped film, with starts and steps from PET-MAD (96 atoms): 160 s on 8 vCPUs (AMD EPYC).", "one route's r²SCAN+rVV10 relaxations and elastic bands in our DFT code, with starts and steps from PET-MAD (96 atoms): 899 s on 8 vCPUs (Intel Xeon).", "r²SCAN+rVV10 single points in our DFT code, with a search for lower electronic states and Bader charges (96 atoms): 548 s on 16 vCPUs (Intel Xeon).", "the phases, bands and saddle relaxed again in r²SCAN, in our DFT code, with steps from PET-MAD (96 atoms): 600 s on 8 vCPUs (AMD EPYC).", "r²SCAN single points in our DFT code, with a search for lower electronic states (96 atoms): 177 s on 16 vCPUs (Intel Xeon).", "the phases, bands and saddle relaxed again in PBEsol, in our DFT code, with steps from PET-MAD (96 atoms): 764 s on 8 vCPUs (Intel Xeon).", "PBEsol single points in our DFT code, with a search for lower electronic states (96 atoms): 50 s on 16 vCPUs (AMD EPYC).", "the phases, bands and saddle relaxed again in LDA, in our DFT code, with steps from PET-MAD (96 atoms): 970 s on 8 vCPUs (Intel Xeon).", "LDA single points in our DFT code, with a search for lower electronic states (96 atoms): 97 s on 16 vCPUs (Intel Xeon).", "HSE06 single points in our DFT code, with a search for lower electronic states (96 atoms): 818 s on 16 vCPUs (AMD EPYC)."]}